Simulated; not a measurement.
{"formula": "ZnTiO3", "space_group": "R3c", "property": "effective masses", "method": {"name": "r²SCAN without spin–orbit coupling or phonons, as the bare bands' conductivity masses, averaged over each edge's carriers at 300 K", "program": "The DFT code and BoltzTraP2 26.3.1", "known_error": "We have no test on bands as narrow as its electrons', whose masses depend strongly on the functional, and whose real carriers often hop as small polarons, while in our tests the holes' masses of nine semiconductors were 13% off HSE06's."}, "notes": ["A carrier's mass is the harmonic mean over directions.", "The distance to the next band is the least at one k-point, among the states within 0.1 eV of the edge.", "Coordinates of k are in the reciprocal axes of the conventional cell.", "The remaining notes are on the crystal's structure and ground state.", "A real form can lie above another if it is made at high pressure or temperature. DFT can also misrank two forms, as r²SCAN puts rutile above anatase, and hcp Co above bcc.", "In a wide-gap oxide of Ti, V, Nb, Ta, Mo or W, the gap in r²SCAN is typically 0 to 15% below the measured edge of absorption, by our tests."], "values": {"electron_mass_mₑ": 3.0, "electron_masses_by_direction_mₑ": {"in the ab plane": 3.6, "along c": 2.3}, "electron_density_of_states_mass_mₑ": 14, "effective_density_of_conduction_states_at_300_K_per_cm3": 1.3e+21, "conduction_bottom_at": "near k = (0.25, 0.37, 1)", "distance_to_the_next_conduction_band_eV": 0.0, "hole_mass_mₑ": 2.8, "hole_masses_by_direction_mₑ": {"in the ab plane": 2.4, "along c": 4.3}, "hole_density_of_states_mass_mₑ": 4.5, "effective_density_of_valence_states_at_300_K_per_cm3": 2.4e+20, "valence_top_at": "Γ", "distance_to_the_next_valence_band_eV": 0.0}, "structure": {"cell": {"a": 5.084, "c": 13.745}, "sites": [["Zn", "6a", 0, 0, 0], ["Ti", "6a", 0, 0, 0.2206], ["O", "18b", 0.0431, 0.3434, 0.2833]], "relaxed_in": "r²SCAN", "starting_structure": "a calculated one from the Materials Project"}, "ground_state": {"method": "r²SCAN", "program": "dft", "energy_above_hull_meV_per_atom": 35, "magnetic_order": "none"}, "notes_on_the_results": {"notes": ["Two bands meet at the valence top.", "The remaining notes are on the crystal's structure and ground state.", "Another structure of this formula, one from the Materials Project in space group R-3, lies 26 meV per atom below the crystal."]}, "run_times": {"this_property": ["r²SCAN single point with band energies, 3 runs (10 atoms, 108 k-points): from 5 s (bands at 1 k-point) to 9 s (bands at 65 k-points) on 4 vCPUs (AMD EPYC), summing to 20 s.", "r²SCAN single point with band energies, 4 runs (10 atoms, 108 k-points): from 5 s (bands at 262 k-points) to 17 s (bands at 320 k-points) on 16 vCPUs, summing to 45 s.", "BoltzTraP2, band interpolation and Boltzmann transport (10 atoms, 6 bands, 603 irreducible k-points): 42 s on 4 vCPUs (Intel Xeon).", "Together these used 16 vCPU-minutes."]}}